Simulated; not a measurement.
{"formula": "RhPdPt2", "space_group": "P4/mmm", "property": "orbital make-up of the electronic states", "method": {"name": "r²SCAN, with Löwdin's projections of the states", "program": "our DFT code", "known_error": "In our tests on 61 crystals, our DFT code and VASP agreed within 0.05 eV on a centre and 1 point on a share nine times in ten, but another choice of orbitals often changes a share by 10 to 60% of itself, and typically moves a centre by 0.1 eV, or by 0.3 for an early metal's d and 0.7 for a metal's p."}, "notes": ["Our DFT code projects the states on free atoms' orbitals, made orthogonal by Löwdin's method, and our own script averages over energy, so counts and shares are approximate.", "A shell's centre is the mean energy of the middle 80% of its filled states, over all its element's atoms, and its marks are the means around their 10% and 90% points. Its count includes its share of the bonds, so a formally empty shell has one too.", "Energies are from the Fermi level, and states are counted down to −12 eV. A shell may have gaps between its marks, so its centre is a mean and needn't be a level. Weight in a distant band can pull a mark far out, and the centre too.", "Densities of states are of both spins, and are converged to about 5%, except beside narrow peaks and in dips. Those at the Fermi level are averaged over about 0.1 eV, so beside a steep edge they take in its tail.", "The rest of the states lies in shells that aren't named, such as most elements' outer s, or in no orbital, as between the atoms. Most metals' empty p shells aren't projected on, so their neighbours' counts and shares take in part of that weight.", "These states are calculated without spin–orbit coupling, which would split Pt 5d.", "The remaining notes are on the crystal's structure and ground state.", "The magnetic orders were compared without spin–orbit coupling, which is strong on Rh, and can change which is lowest.", "r²SCAN can give a metal moments that are too large, or that the real one lacks, and can choose the wrong order."], "values": {"filled_shells": {"Rh 4d": {"electrons_per_atom": 8.1, "centre_eV": -2.92, "lower_mark_eV": -5.8, "upper_mark_eV": -0.5}, "Pd 4d": {"electrons_per_atom": 9.2, "centre_eV": -2.76, "lower_mark_eV": -5.2, "upper_mark_eV": -0.7}, "Pt 5d": {"electrons_per_atom": 8.9, "centre_eV": -3.41, "lower_mark_eV": -5.8, "upper_mark_eV": -0.7}}, "states_at_the_fermi_level_per_eV_per_atom": 1.17, "mean_states_per_eV_per_atom_in_ranges_from_the_fermi_level": {"−1.5 to 0 eV": 1.39, "−0.3 to 0 eV": 1.41, "0 to 0.3 eV": 0.95, "0 to 1.5 eV": 0.67}, "shares_at_the_fermi_level_percent": {"Pt 5d": 44, "Rh 4d": 32, "Pd 4d": 19, "the rest": 5}, "states_at_the_fermi_level_per_eV_per_atom_of_its_element": {"Rh 4d": 1.47, "Pd 4d": 0.87, "Pt 5d": 1.04}}, "structure": {"cell": {"a": 2.75, "c": 7.875}, "sites": [["Rh", "1a", 0, 0, 0], ["Pd", "1b", 0, 0, 0.5], ["Pt", "2h", 0.5, 0.5, 0.2436]], "relaxed_in": "r²SCAN", "starting_structure": "a calculated one from the Alexandria database"}, "ground_state": {"method": "r²SCAN", "program": "our DFT code", "energy_above_hull_meV_per_atom": 0, "magnetic_order": "ferromagnetic"}, "notes_on_the_results": {"notes": ["Within 1.5 eV of the Fermi level the density of states, per eV and atom and averaged over about 0.1 eV, is highest (1.69) at −0.35 eV. Within 1.5 eV of the Fermi level it is lowest (0.25) at the upper end of that range."]}, "run_times": {"this_property": ["Our DFT code, r²SCAN single point with density of states (4 atoms, 845 k-points, 5,184-point k-mesh for the density of states, spin-polarised): 55 s on 4 vCPUs (AMD EPYC).", "Our DFT code, r²SCAN single point with density of states (4 atoms, 2,527 k-points, 5,184-point k-mesh for the density of states, spin-polarised): 36 s on 16 vCPUs (AMD EPYC).", "Together these used 13 vCPU-minutes."]}}